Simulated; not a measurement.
{"formula": "Sr2Pt4SnSb3", "space_group": "P-4m2", "property": "Mössbauer parameters", "of": {"nucleus": "119Sn"}, "method": {"name": "r²SCAN", "program": "dft", "known_error": "In our tests its isomer shifts missed 27 measured ones by 0.12 mm/s on average, and its splittings were typically a quarter off, and too large for tin(II)."}, "notes": ["The parameters are for atoms at rest. Velocities are for the γ ray of 23.87 keV. The splitting has the sign of eQVzz, for the excited level's tabulated quadrupole moment Q of −132 mb (Stone, IAEA, INDC(NDS)-0833, 2021).", "The isomer shift is against CaSnO₃ or SnO₂, from the density at the nucleus by a straight line that is fitted to the measured shifts of 27 sites. How well it ranks similar crystals hasn't been tested.", "Spin–orbit coupling is left out, which can move the gradients at and beside Pt, Sn and Sb. In our tests it moved some heavy elements' by next to nothing, and Bi's in Bi₂Se₃ by over half."], "structure": {"cell": {"a": 4.673, "c": 10.641}, "sites": [["Sr", "2g", 0, 0.5, 0.2413], ["Pt", "1a", 0, 0, 0], ["Pt", "1b", 0.5, 0.5, 0], ["Pt", "2g", 0, 0.5, 0.6261], ["Sn", "1c", 0.5, 0.5, 0.5], ["Sb", "1d", 0, 0, 0.5], ["Sb", "2g", 0, 0.5, 0.8741]], "relaxed_in": "r²SCAN", "starting_structure": "a calculated one from the Alexandria database"}, "values": {"sites": {"Sn": {"isomer_shift_mm_per_s": 1.87, "quadrupole_splitting_mm_per_s": 1.07, "Vzz_1e21_V_per_m2": -12.9, "asymmetry": 0, "Vzz_axis": "along c"}}}, "ground_state": {"method": "r²SCAN", "program": "dft", "energy_above_hull_meV_per_atom": 17, "magnetic_order": "none"}, "notes_on_the_results": {"notes": ["By Löwdin's projections, Sn's valence shell holds 1.44 s and 2.71 p electrons, of which the p orbital along the axis of Vzz holds 1.06 electrons, and the two across it 0.83 each on average. These counts move charge from anions to cations, so they compare only between sites with like neighbours, and to about 0.03 electron. In our tests such counts followed large changes of a gradient, but not always those of about 10%. In a few test crystals an s electron was worth about +3.6 mm/s of shift, and a p electron −0.4."]}, "run_times": {"this_property": ["r²SCAN single point with electric field gradients (10 atoms, 1,690 k-points): 33 s on 16 vCPUs (AMD EPYC).", "r²SCAN single point with electric field gradients (10 atoms, 784 k-points): 55 s on 4 vCPUs (AMD EPYC).", "r²SCAN single point (10 atoms, 384 k-points): 42 s on 4 vCPUs (AMD EPYC).", "Together these used 15 vCPU-minutes."]}}